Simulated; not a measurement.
{"formula": "La3Ir2Ge7", "space_group": "Cmmm", "property": "Mössbauer parameters", "of": {"nucleus": "193Ir"}, "method": {"name": "r²SCAN", "program": "dft", "known_error": "These runs use's own PAW data, which differ from the ground state's."}, "notes": ["Spin–orbit coupling is left out, which can move the gradients at and beside Ir. In our tests it moved some heavy elements' by next to nothing, and Bi's in Bi₂Se₃ by over half."], "values": {"sites": {"Ir": {"isomer_shift_mm_per_s": 0.03, "quadrupole_splitting_mm_per_s": -0.91, "Vzz_1e21_V_per_m2": -5.89, "asymmetry": 0.15, "Vzz_axis": "along b (towards a neighbouring Ge)"}}}, "structure": {"cell": {"a": 4.391, "b": 26.215, "c": 4.415}, "sites": [["La", "2a", 0, 0, 0], ["La", "4j", 0, 0.3171, 0.5], ["Ir", "4i", 0, 0.1289, 0], ["Ge", "2c", 0.5, 0, 0.5], ["Ge", "4i", 0, 0.2221, 0], ["Ge", "4i", 0, 0.4141, 0], ["Ge", "4j", 0, 0.086, 0.5]], "relaxed_in": "r²SCAN", "starting_structure": "a guess, made by putting other elements into a known structure and scaling its cell"}, "ground_state": {"method": "r²SCAN", "program": "dft", "energy_above_hull_meV_per_atom": 70, "magnetic_order": "none"}, "notes_on_the_results": {"notes": ["The parameters are for atoms at rest. Velocities are for the γ ray of 73 keV. The splitting has the sign of eQVzz, for the ground level's tabulated quadrupole moment Q of +751 mb (Stone, IAEA, INDC(NDS)-0833, 2021).", "By Löwdin's projections in the DFT code, Ir's d orbitals hold 8.05 electrons, and dxy + dx²−y² − (dxz + dyz)/2 − dz² is −0.10, with z along the axis of Vzz. These counts move charge from anions to cations, so they compare only between sites with like neighbours, and to about 0.03 electron. A positive imbalance makes Vzz more positive, but uneven p orbitals, which aren't counted, often outweigh it.", "The isomer shift is against Ir metal, from the density at the nucleus by a straight line that is fitted to the measured shifts of 7 sites. So few sites make the known error itself unsure, and five of them are complex ions, which we calculated in salts of our own choice."]}, "run_times": {"this_property": ["r²SCAN single point with electric field gradients (12 atoms, 720 k-points): 53 s on 4 vCPUs (Intel Xeon).", "r²SCAN single point with electric field gradients on a coarser k-mesh as a check (12 atoms, 495 k-points): 62 s on 4 vCPUs (Intel Xeon).", "r²SCAN single point (12 atoms, 495 k-points): 27 s on 16 vCPUs (Intel Xeon).", "Together these used 15 vCPU-minutes."]}}